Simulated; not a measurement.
{"formula": "Sn0.952Pt0.048Se2", "space_group": "P-3m1", "property": "random alloy", "of": {"alloy": "Sn1-xPtxSe2", "x": 0.048}, "method": {"name": "r²SCAN+rVV10 on a special quasirandom cell of 63 atoms, at 0 K and without the entropy of mixing; the gap is HSE06's without spin–orbit coupling, from that cell's highest filled level to its lowest empty one", "program": "The DFT code, and icet 4.0 for the arrangement", "known_error": "In our tests on nine compounds of Pd, Pt or Ir without moments, none an oxide, fluoride or chloride, HSE06 missed the measured gap by 0.3 eV on average, either way."}, "notes": ["The gap is that of one small arrangement, whose outermost levels may lie on a few atoms, so it can differ in a larger cell.", "In our tests two codes' mixing energies differed by up to 1.3 meV per atom, which here would be 0.09 eV in the interaction parameter.", "Spin–orbit coupling is left out, which may narrow the gap.", "The cell holds a single Pt atom, so it shows an isolated impurity and no clusters.", "The distances are means over each shared site's 6 nearest atoms."], "caution": "Some of these results are doubtful; see the notes after them.", "structure": {"cell": {"a": 3.818, "c": 6.211}, "sites": [[{"Sn": 0.952, "Pt": 0.048}, "1a", 0, 0, 0], ["Se", "2d", "1/3", "2/3", 0.2518]], "relaxed_in": "r²SCAN+rVV10", "starting_structure": "one between the relaxed SnSe2 and PtSe2, both begun in the structure of SnSe2, which is a measured one from the Crystallography Open Database"}, "values": {"band_gap_eV": 1.33, "mixing_energy_meV_per_atom": -4.1, "interaction_parameter_eV_per_shared_site": -0.274, "formation_energy_eV_per_atom": -0.448, "net_spin_moment_μB_per_atom": 0.0, "density_g_per_cm3": 5.94, "volume_Å3_per_atom": 26.14, "volume_above_vegards_law_percent": 0.3, "mean_nearest_neighbour_distances_Å": {"Sn–Se": 2.71, "Pt–Se": 2.52}}, "ground_state": {"method": "r²SCAN+rVV10", "program": "dft", "energy_above_hull_meV_per_atom": 0}, "notes_on_the_results": {"notes": ["Neither end member was found to have moments, and the cell was started with parallel spins on Pt. Another cell, which was started without spin, gave a mixing energy of −4.1 meV per atom, at x = 0.0476. No other start was tried, so a lower state may exist.", "The cell ended with next to no moment.", "The structure is the supercell's average, in SnSe2's symmetry, and the atoms lie up to 0.18 Å from its sites. A learned potential took the relaxation's first steps, and DFT finished it.", "The formation energy is relative to grey Sn, fcc Pt and trigonal Se."]}, "run_times": {"this_property": ["r²SCAN+rVV10 single point, 2 runs (3 atoms): 3 s (196 k-points) and 4 s (144 k-points, spin-polarised) on 4 vCPUs.", "r²SCAN+rVV10 relaxation, 2 runs (3 atoms): 6 s (144 k-points, 6 steps) and 9 s (576 k-points, 4 steps) on 4 vCPUs.", "r²SCAN+rVV10 single point with band energies, 3 runs (3 atoms, 320 k-points): from 4 s (bands at 36 k-points) to 5 s (bands at 62 k-points) on 4 vCPUs, summing to 14 s.", "r²SCAN+rVV10+SOC single point with band energies (3 atoms, 196 k-points, bands at 13 k-points): 6 s on 4 vCPUs (Intel Xeon 6975P-C).", "The learned potential PET-MAD, first guess at the structure, which DFT may not use (3 atoms): 13 s on 4 vCPUs (AMD EPYC).", "r²SCAN+rVV10 single point, 5 runs (3 atoms): from 6 s (144 k-points, spin-polarised) to 8 s (700 k-points, spin-polarised, light settings) on 4 vCPUs (AMD EPYC), summing to 33 s.", "r²SCAN+rVV10 single point, 2 runs (63 atoms, 75 k-points): 4.3 to 4.4 min each on 16 vCPUs (AMD EPYC).", "r²SCAN+rVV10 relaxation, 4 runs (3 atoms): from 8 s (245 k-points, 6 steps) to 14 s (700 k-points, 8 steps) on 4 vCPUs (AMD EPYC), summing to 43 s.", "r²SCAN+rVV10 relaxation, 4 runs: from 14 s (3 atoms, 3,888 k-points, 6 steps) to 12 min (63 atoms, 36 k-points, spin-polarised, 7 steps) on 16 vCPUs (AMD EPYC), summing to 25 min.", "r²SCAN+rVV10 single point with band energies, 2 runs (3 atoms, 864 k-points): 7 s (bands at 14 k-points) and 12 s (bands at 389 k-points) on 4 vCPUs (AMD EPYC).", "r²SCAN+rVV10 single point with band energies, 4 runs: from 10 s (3 atoms, 864 k-points, bands at 1,251 k-points) to 7.0 min (63 atoms, 18 k-points, bands at 67 k-points) on 16 vCPUs (AMD EPYC), summing to 18 min.", "The learned potential PET-OMat, relaxations of the shaken end members, with the choice of their supercell (63 atoms): 53 s on 4 vCPUs (AMD EPYC).", "icet and the learned potential PET-OMat, search for a special quasirandom structure, and its relaxation to start DFT from (63 atoms): 41 s on 4 vCPUs (AMD EPYC).", "HSE06 single point with band energies (63 atoms, 4 k-points, bands at 3 k-points): 4.3 min on 32 vCPUs (AMD EPYC).", "HSE06 single point (63 atoms, 4 k-points): 1.8 min on 32 vCPUs (AMD EPYC).", "Together these used 17 vCPU-hours.", "Of these, the runs added for a random alloy's supercell (methods run: r²SCAN+rVV10, a learned potential, HSE06) used 17 vCPU-hours.", "A calculation may also rest on runs that weren't added for it.", "Its runs, timed or not, include those on its pure end members."]}}